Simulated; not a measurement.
{"formula": "VWN", "space_group": "P4/nmm", "property": "band gap", "method": {"name": "HSE06, without phonons or spin–orbit coupling, but for the values that name the coupling", "program": "dft", "known_error": "In our tests HSE06 closed several narrow gaps, of up to 0.3 eV, and an optical one of 0.75 eV. A zero can also be false where the real crystal has a lower symmetry."}, "notes": ["The calculation keeps the crystal's symmetry, so it could miss a gap that needs orbitals or charges to order, or atoms to pair."], "values": {"band_gap_eV": 0.0, "band_gap_with_spin_orbit_eV": 0.0}, "structure": {"origin_choice": 2, "cell": {"a": 2.899, "c": 7.923}, "sites": [["V", "2c", 0.25, 0.25, 0.1472], ["W", "2c", 0.25, 0.25, 0.6193], ["N", "2c", 0.25, 0.25, 0.8789]], "relaxed_in": "r²SCAN", "starting_structure": "a calculated one from the Alexandria database"}, "ground_state": {"method": "r²SCAN", "program": "dft", "energy_above_hull_meV_per_atom": 192, "band_gap_eV": 0.0, "band_gap_with_spin_orbit_eV": 0.0, "magnetic_order": "none"}, "notes_on_the_results": {"notes": ["When HSE06 is made self-consistent with spin–orbit coupling, there is still no gap."]}, "run_times": {"this_property": ["HSE06 single point with band energies (6 atoms, 324 k-points, bands at 10 k-points): 20 s on 16 vCPUs (Intel Xeon).", "HSE06 single point (6 atoms, 324 k-points): 16 s on 16 vCPUs (Intel Xeon).", "r²SCAN+SOC single point with band energies (6 atoms, 384 k-points, with a search for the band edges over many further k-points): 12 s on 16 vCPUs (Intel Xeon).", "HSE06+SOC single point with band energies (6 atoms, 324 k-points, bands at 4 k-points): 2.5 min on 16 vCPUs (Intel Xeon).", "Together these used 52 vCPU-minutes."]}}